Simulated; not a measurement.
{"formula": "Cr", "space_group": "Im-3m", "property": "sound speeds, the Debye temperature, and rough estimates of the thermal conductivity", "method": {"name": "Christoffel's equation for sound, starting from the crystal as relaxed in LDA", "program": "dft", "run_in": "LDA", "by_quantity": ["Debye temperature, longitudinal speed of sound, transverse speed of sound: LDA, from the elastic constants"], "in_general": "The elastic constants, from strained cells in the ground state's own method, give the speeds and the Debye temperature. Cahill's model gives the conductivity of a glass, and Slack's formula a rough one for the crystal, with no scattering calculated and the anharmonicity guessed from Poisson's ratio. In our test on 51 measured crystals, with r²SCAN's elastic constants, Slack's was typically off by a factor of 2.6, either way. The ground state's own program gives the stresses. Our own scripts fit the elastic constants to them, and apply the published formulas."}, "structure": {"cell": {"a": 2.788}, "sites": [["Cr", "2a", 0, 0, 0]], "relaxed_in": "LDA", "starting_structure": "a measured one from the Crystallography Open Database"}, "values": {"longitudinal_sound_speed_of_a_polycrystal_in_km/s": 7.8, "shear_sound_speed_of_a_polycrystal_in_km/s": 4.14, "Debye_mean_of_the_sound_speeds_in_km/s": 4.58, "highest_sound_speed_in_any_direction_in_km/s": 8.47, "lowest_sound_speed_in_any_direction_in_km/s": 3.62, "acoustic_impedance_of_a_polycrystal_in_MRayl": 62.1, "Debye_temperature_from_the_elastic_constants_in_K": 616, "least_lattice_thermal_conductivity_at_300_K_by_Cahill's_model_in_W/(m_K)": 1.39, "lattice_thermal_conductivity_at_300_K_by_Slack's_formula_in_W/(m_K)": null}, "notes_on_the_results": {"notes": ["Sound, from the elastic constants by the DFT code's LDA: in a polycrystal 7.80 km/s lengthwise and 4.14 in shear, from a bulk modulus of 303 GPa, a shear modulus of 136 GPa and a density of 7.97 g/cm³. Its acoustic impedance is 62.1 MRayl.", "The three waves' speeds in km/s are 8.47, 3.62 and 3.62 along a. Over all directions they range from 3.62 to 8.47.", "Debye temperature: 616 K, from a mean speed of 4.58 km/s, which is over the single crystal's directions and weights the slowest waves most.", "Cahill's model gives 1.39 W/(m K) at 300 K for the conductivity that its lattice would have as a glass, which is roughly the least that it could have.", "In LDA it is a metal, whose electrons carry and scatter heat, so Slack's estimate is left out."]}, "run_times": {"this_calculation": ["LDA relaxation in a fixed cell for the elastic constants, 2 runs (1 atom, 34×34×34 k-mesh, 1 step): 14 to 15 s each on 4 vCPUs (Intel Xeon)."]}}